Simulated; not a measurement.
{"formula": "Ag2Zn7Ga2", "space_group": "C2/m", "property": "orbital make-up of the electronic states", "method": {"name": "r²SCAN, with Löwdin's projections of the states", "program": "our DFT code", "known_error": "In our tests on 61 crystals, our DFT code and VASP agreed within 0.05 eV on a centre and 1 point on a share nine times in ten, but another choice of orbitals often changes a share by 10 to 60% of itself, and typically moves a centre by 0.1 eV, or by 0.3 for an early metal's d and 0.7 for a metal's p."}, "notes": ["Our DFT code projects the states on free atoms' orbitals, made orthogonal by Löwdin's method, and our own script averages over energy, so counts and shares are approximate.", "A shell's centre is the mean energy of the middle 80% of its filled states, over all its element's atoms, and its marks are the means around their 10% and 90% points. Its count includes its share of the bonds, so a formally empty shell has one too.", "In our tests against measurement (in arXiv:1505.05245 and arXiv:2007.11150), r²SCAN put the d states of Zn and Cd 1.6 to 3.2 eV too high.", "Energies are from the Fermi level, and states are counted down to −12 eV, or −17 for Zn 3d, Ga 4s and Ga 4p. A shell may have gaps between its marks, so its centre is a mean and needn't be a level. Weight in a distant band can pull a mark far out, and the centre too.", "Densities of states are of both spins, and are converged to about 5%, except beside narrow peaks and in dips. Those at the Fermi level are averaged over about 0.1 eV, so beside a steep edge they take in its tail."], "caution": "Some of these results are doubtful; see the notes after them.", "structure": {"cell": {"a": 6.942, "b": 8.252, "c": 6.418, "beta": 107.6}, "sites": [["Ag", "4i", 0.3964, 0, 0.176], ["Zn", "2a", 0, 0, 0], ["Zn", "4i", 0.214, 0, 0.5199], ["Zn", "8j", 0.1717, 0.2715, 0.163], ["Ga", "4h", 0, 0.2615, 0.5]], "relaxed_in": "r²SCAN", "starting_structure": "a calculated one from the Alexandria database"}, "values": {"filled_shells": {"Ag 4d": {"electrons_per_atom": 9.8, "centre_eV": -5.8, "lower_mark_eV": -7.3, "upper_mark_eV": -4.7}, "Zn 3d": {"electrons_per_atom": 10.0, "centre_eV": -7.93, "lower_mark_eV": -8.4, "upper_mark_eV": -7.3}, "Ga 4s": {"electrons_per_atom": 1.6, "centre_eV": -6.68, "lower_mark_eV": -10.1, "upper_mark_eV": -1.8}, "Ga 4p": {"electrons_per_atom": 3.2, "centre_eV": -3.84, "lower_mark_eV": -8.2, "upper_mark_eV": -0.8}}, "states_at_the_fermi_level_per_eV_per_atom": 0.24, "mean_states_per_eV_per_atom_in_ranges_from_the_fermi_level": {"−1.5 to 0 eV": 0.26, "−0.3 to 0 eV": 0.25, "0 to 0.3 eV": 0.23, "0 to 1.5 eV": 0.28}, "shares_at_the_fermi_level_percent": {"Ga 4p": 26, "Ga 4s": 7, "Ag 4d": 4, "Zn 3d": 2, "the rest": 62}, "states_at_the_fermi_level_per_eV_per_atom_of_its_element": {"Ag 4d": 0.051, "Zn 3d": 0.007, "Ga 4s": 0.09, "Ga 4p": 0.34}}, "ground_state": {"method": "r²SCAN", "program": "our DFT code", "energy_above_hull_meV_per_atom": 79, "magnetic_order": "none"}, "notes_on_the_results": {"notes": ["Within 1.5 eV of the Fermi level the density of states, per eV and atom and averaged over about 0.1 eV, is highest (0.32) at +1.40 eV. Within 1.5 eV of the Fermi level it is lowest (0.23) at +0.10 eV.", "The rest of the states lies in shells that aren't named, such as most elements' outer s, or in no orbital, as between the atoms. At the Fermi level it is so large that the named shells are a poor description. Most metals' empty p shells aren't projected on, so their neighbours' counts and shares take in part of that weight."]}, "run_times": {"this_property": ["Our DFT code, r²SCAN single point with density of states (11 atoms, 294 k-points, 1,859-point k-mesh for the density of states): 46 s on 16 vCPUs (AMD EPYC)."]}}